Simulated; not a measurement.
{"formula": "Er2Mn2O7", "space_group": "Fd-3m", "property": "surface energy and band edges", "of": {"face": "(3 1 1)", "terminations": ["half a plane of O, with 2 Er (out of Er3Mn) at 0.24 Å, 2 O at 0.47 Å, O at 1.01 Å, half a plane of O at 1.22 Å and O at 1.35 Å beneath it as cut", "half a plane of O, with ErMn (out of Er3Mn) at 0.98 Å, half a plane of O at 1.22 Å and O at 1.75 Å beneath it as cut"]}, "method": {"name": "r²SCAN+U (U = 1.7 eV on Mn) on a slab", "program": "our DFT code"}, "notes": ["The cut isn't flat, but goes round some atoms.", "The cut breaks 17.4 Er–O (2.13 to 2.42 Å) and 8.7 Mn–O (1.91 Å) bonds per nm², for the two new faces together.", "The slab's two sides differ, so its energy and stress are their means, and any pair of numbers is in the order of the terminations.", "With a U, the d or f electrons at a face may have several states, and no other was sought.", "The slab is bare and stoichiometric. A learned potential (PET-OMat) chose its cut and starting positions, from which r²SCAN+U relaxed it, with its middle held.", "The remaining notes are on the crystal's structure and ground state.", "Er is calculated as trivalent, with its 4f electrons held in the core, so their moment and levels are left out. Its PAW file is pslibrary's, regenerated with an added f projector that was set by agreement with VASP.", "In our tests on oxides, the gap in r²SCAN with a U missed measured ones by 0.5 eV on average, and was about as often too wide as too narrow.", "r²SCAN+U can choose the wrong magnetic order, or give one to a crystal that really has none."], "caution": "Some of these results are doubtful; see the notes after them.", "values": {"mean_surface_energy_J_per_m2": null, "ionisation_energy_eV": null, "electron_affinity_eV": null}, "structure": {"origin_choice": 2, "cell": {"a": 9.847}, "sites": [["Er", "16c", 0, 0, 0], ["Mn", "16d", 0.5, 0.5, 0.5], ["O", "8a", 0.125, 0.125, 0.125], ["O", "48f", 0.4202, 0.125, 0.125]], "relaxed_in": "r²SCAN+U (U = 1.7 eV on Mn)", "starting_structure": "a measured one from the Crystallography Open Database", "slab": {"atoms": 132, "thickness_A": 17.8, "surface_cell": {"a": 6.96, "b": 12.06, "gamma": 106.8}}}, "ground_state": {"method": "r²SCAN+U", "program": "our DFT code", "energy_above_hull_meV_per_atom": 0, "magnetic_order_without_4f_moments": "ferromagnetic"}, "notes_on_the_results": {"notes": ["The slab, or the cell that it's set against, may not have kept the crystal's state of spins and orbitals, since the slab has under a quarter of that cell's gap. So its figures are unreliable, and none is given as a value."], "on_the_method": {"known_error": "None applies, since it gives no value."}}, "run_times": {"this_property": ["The learned potential PET-OMat, first guess at the structure, which DFT may not use (22 atoms): 9 s on 4 vCPUs (AMD EPYC).", "The learned potential PET-OMat, screening and relaxations of candidate slabs, 8 runs: from 7 s (at most 96 atoms) to 5.9 min (at most 200 atoms, 4 faces) on 16 vCPUs, summing to 15 min.", "Our DFT code, r²SCAN+U single point, 23 runs (spin-polarised): from 42 s (22 atoms, 170 k-points) to 16 min (198 atoms, 10 k-points, cell with vacuum) on 16 vCPUs, summing to 2.5 h.", "Our DFT code, r²SCAN+U single point, 4 runs (22 atoms, spin-polarised): from 29 s (45 k-points) to 80 s (72 k-points) on 4 vCPUs (Intel Xeon), summing to 3.6 min.", "Our DFT code, r²SCAN+U single point, 7 runs (spin-polarised, cell with vacuum): from 18 min (132 atoms, 40 k-points) to 65 min (198 atoms, 32 k-points) on 32 vCPUs (Intel Xeon), summing to 3.5 h.", "Our DFT code, r²SCAN+U relaxation in a fixed cell, 6 runs (spin-polarised, cell with vacuum): from 3.2 min (88 atoms, 6 k-points, 7 steps) to 16 min (88 atoms, 18 k-points, 5 steps) on 16 vCPUs, summing to 53 min.", "Our DFT code, r²SCAN+U relaxation in a fixed cell, 2 runs (spin-polarised, cell with vacuum): 13 min (198 atoms, 8 k-points, 8 steps) and 21 min (176 atoms, 18 k-points, 7 steps) on 32 vCPUs (Intel Xeon).", "Our DFT code, r²SCAN+U single point with band energies (176 atoms, 32 k-points, bands at 15 k-points, spin-polarised, cell with vacuum): 37 min on 32 vCPUs (Intel Xeon).", "Our DFT code, r²SCAN+U single point with band energies (22 atoms, 3×3×3 k-mesh, bands at 1 k-point, spin-polarised): 12 s on 4 vCPUs (Intel Xeon).", "Our DFT code, r²SCAN+U single point with band energies (198 atoms, 10 k-points, bands at 14 k-points, spin-polarised, cell with vacuum): 23 min on 16 vCPUs (Intel Xeon).", "Our DFT code, HSE06 single point with band energies (22 atoms, 3×3×3 k-mesh, bands at 1 k-point, spin-polarised): 1.8 min on 16 vCPUs (Intel Xeon).", "Our DFT code, HSE06 single point, out of memory (110 atoms, 9 k-points, spin-polarised, cell with vacuum): 2.4 min on 16 vCPUs (Intel Xeon).", "Our DFT code, HSE06 single point, unfinished (88 atoms, 6 k-points, spin-polarised, cell with vacuum): 5.0 h on 32 vCPUs (Intel Xeon).", "Our DFT code, HSE06 single point (132 atoms, 3 k-points, spin-polarised, cell with vacuum): 2.8 h on 32 vCPUs (Intel Xeon).", "Together these used 464 vCPU-hours.", "These runs were for 8 cuts of its faces together."]}}